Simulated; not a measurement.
{"formula": "Sr4HfO6", "space_group": "R-3c", "property": "Bader charges", "method": {"name": "r²SCAN, with Bader's analysis of the density", "program": "our DFT code", "known_error": "In our tests on over 100 crystals, our DFT code's and VASP's mean charges of an element differed by 0.01 e in the median, and by about 0.3 e at most, in perchlorates, where our DFT code's match a calculation with all the electrons."}, "notes": ["Sites are numbered by element in the order of the structure's list, and are given only where an element's atoms differ by 0.05 e or more.", "A Bader charge is not an oxidation state: in a salt it's usually smaller, and in an alloy it also counts how the atoms share the space.", "Our own script averages the atoms' charges, and gives any maximum of the density on a bond between two like atoms of a non-metal or metalloid to those atoms.", "The values leave out spin–orbit coupling.", "The remaining notes are on the crystal's structure and ground state.", "The gap in r²SCAN is typically 20 to 30% too narrow, by our tests."], "structure": {"cell": {"a": 9.924, "c": 12.12}, "sites": [["Sr", "6a", 0, 0, 0.25], ["Sr", "18e", 0.3572, 0, 0.25], ["Hf", "6b", 0, 0, 0], ["O", "36f", 0.0271, 0.1838, 0.3984]], "relaxed_in": "r²SCAN", "starting_structure": "a calculated one from the Alexandria database"}, "values": {"mean_charges_e": {"Sr": 1.57, "Hf": 2.57, "O": -1.47}, "charges_of_unlike_sites_e": {"Sr1": 1.51, "Sr2": 1.59}, "mean_basin_volumes_Å3": {"Sr": 17.1, "Hf": 9.7, "O": 15.7}}, "ground_state": {"method": "r²SCAN", "program": "our DFT code", "energy_above_hull_meV_per_atom": 66, "magnetic_order": "none"}, "run_times": {"this_property": ["Our DFT code, r²SCAN single point with Bader charges (22 atoms, 108 k-points): 17 s on 4 vCPUs (AMD EPYC)."]}}